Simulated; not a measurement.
{"formula": "Cu2InO4", "space_group": "I4_1/a", "property": "effective masses", "method": {"name": "r²SCAN without spin–orbit coupling or phonons, as the bare bands' conductivity masses, averaged over each edge's carriers at 300 K", "program": "The DFT code and BoltzTraP2 26.3.1"}, "notes": ["A carrier's mass is the harmonic mean over directions.", "The distance to the next band is the least at one k-point, among the states within 0.1 eV of the edge.", "The masses are averaged over magnetic domains.", "Spin–orbit coupling on its heavy atoms can change the masses markedly.", "The moments are held in their order, which a real crystal may have lost at 300 K. Another order, even of nearly the same energy, can halve or double a heavy mass.", "Coordinates of k are in the reciprocal axes of the conventional cell.", "The remaining notes are on the crystal's structure and ground state.", "r²SCAN can choose the wrong magnetic order, or give one to a crystal that really has none."], "caution": "Some of these results are doubtful; see the notes after them.", "values": {"electron_mass_mₑ": 1.4, "electron_masses_by_direction_mₑ": {"in the ab plane": 1.5, "along c": 1.2}, "electron_density_of_states_mass_mₑ": 2.7, "effective_density_of_conduction_states_at_300_K_per_cm3": 1.1e+20, "conduction_bottom_at": "zone-boundary point k = (0.5, 0, 0.5)", "distance_to_the_next_conduction_band_of_its_spin_eV": 0.33, "hole_mass_mₑ": 3.8, "hole_masses_by_direction_mₑ": {"in the ab plane": 4.2, "along c": 3.2}, "hole_density_of_states_mass_mₑ": 8.8, "effective_density_of_valence_states_at_300_K_per_cm3": 6.6e+20, "valence_top_at": "zone-boundary point k = (0.5, 0.5, 0)", "distance_to_the_next_valence_band_of_its_spin_eV": 0.96}, "structure": {"origin_choice": 2, "cell": {"a": 5.503, "c": 9.536}, "sites": [["Cu", "8c", 0, 0, 0], ["In", "4b", 0, 0.25, 0.625], ["O", "16f", 0.1557, 0.0484, 0.8258]], "relaxed_in": "r²SCAN", "starting_structure": "a calculated one, made by putting other elements into a structure from the Materials Project or the Crystallography Open Database and relaxing it with the learned potential PET-OMat"}, "ground_state": {"method": "r²SCAN", "program": "dft", "energy_above_hull_meV_per_atom": 2, "magnetic_order": "antiferromagnetic"}, "notes_on_the_results": {"notes": ["The gap of these bands, 0.30 eV, is well under HSE06's, 1.74, but HSE06 can overstate the gaps of such compounds, so either may be the nearer.", "The real crystal may be a metal, without these band edges.", "The remaining notes are on the crystal's structure and ground state.", "In its magnetic order, a distortion strains the crystal by up to 1.8% and shifts atoms by up to 0.04 Å, which is averaged out in the structure that is given.", "Without a U, the gap in r²SCAN of a compound with moments on an open d shell can be several times too narrow."], "on_the_method": {"known_error": "We have no test on magnets or on bands as narrow as its holes', whose masses depend strongly on the functional, and whose real carriers often hop as small polarons."}}, "run_times": {"this_property": ["r²SCAN single point with band energies, 5 runs (14 atoms, 256 k-points, spin-polarised): from 52 s (bands at 221 k-points) to 72 s (bands at 298 k-points) on 16 vCPUs, summing to 5.2 min.", "BoltzTraP2, band interpolation and Boltzmann transport (14 atoms, 6 bands, 741 irreducible k-points): 30 s on 4 vCPUs (AMD EPYC).", "Together these used 85 vCPU-minutes."]}}